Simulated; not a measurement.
{"material": "amorphous Al₅₂Ti₂₆Zr₁₃Bi₉ oxide", "family": "optical oxide films and glasses", "design": {"base": "Al", "second": "Ti", "second_percent": 26, "third": "Zr", "third_percent": 13, "fourth": "Bi", "fourth_percent": 9}, "nominal_atomic_percent": {"Al": 19.29, "Bi": 3.34, "O": 62.89, "Ti": 9.65, "Zr": 4.82}, "method": "One cell of this glass, which learned potentials quenched from the melt and DFT then relaxed. One cell's values scatter about the glass's. Springs kept the hot anions from pairing. So fast a quench leaves more disorder than a real glass has, and the composition may really crystallise or unmix. VASP then calculated the cells in r²SCAN+rVV10 at one k-point, without spin. A learned potential proposes how the ions follow a strain or a field, and directions in which it slides are pinned. That can leave one cell's modulus a fifth too high. The moduli are Voigt's averages, an upper bound. Neighbours are counted within 1.32 times the cation's usual distance to its three nearest anions, and their means are over the cations. The mean bond length averages each kind of bond's median. The formation energy is from the elements' crystals and molecules, with no correction. The electrons' responses are plain r²SCAN's. The spectrum is of independent electrons on a finer mesh, with the empty bands raised by HSE06's shift. Tauc's line is fitted where α is 30,000 to 200,000 per cm, and no gap is given where it ends well below the cells' lowest transitions. The index is at 633 nm, from ε∞ in a finite field, with that spectrum's dispersion.", "check_against_measurements": {"summary": "Against measurements on dense films and bulk glasses of oxides and oxynitrides, this method's mean error, and its root-mean-square error in a change, were: density 1% low and 5% (45 cases); Young's modulus 18% low and 21% (29 cases); index 1% high and 3% (34 cases); dielectric constant κ 3% low and 37% (76 cases); Tauc gap 13% low and 23% (31 cases, and 1 with no value). Over amorphous materials of all sorts, they were 1% high and 2% for 50 bond lengths, and 1% high and 13% for 53 coordination numbers. No formation energy or thermal conductivity was compared.", "properties": {"density": {"bar": "met", "least_change_taken_as_resolved": "12%"}, "Young's modulus": {"bar": "missed, with an error in a change of 21% (23% among films), against a bar of 11% and 64% for predicting no change", "least_change_taken_as_resolved": "26%"}, "refractive index": {"bar": "missed, with an error in a change of 4.1% among films, against a bar of 3.5% and 19% for predicting no change", "least_change_taken_as_resolved": "7%"}, "dielectric constant κ": {"bar": "missed, with an error in a change of 37% (45% among films), against a bar of 15% and 90% for predicting no change", "least_change_taken_as_resolved": "57%"}, "Tauc gap": {"bar": "missed, with an error in a change of 23%, against a bar of 9% and 39% for predicting no change", "least_change_taken_as_resolved": "26%"}, "mean bond length": {"bar": "missed, with an error in a change of 2.7% among films, against a bar of 2% and 22% for predicting no change", "least_change_taken_as_resolved": "4%"}, "mean coordination number": {"bar": "missed, with an error in a change of 13% (15% among films), against a bar of 10% and 69% for predicting no change", "least_change_taken_as_resolved": "17%"}}}, "atoms_in_the_cell": {"Al": 19, "Bi": 3, "O": 63, "Ti": 10, "Zr": 5}, "density_g_per_cm3": 4.519, "youngs_modulus_gpa": 140.101, "mean_coordination": 5.568, "mean_bond_length_angstrom": 1.963, "formation_energy_ev_per_atom": -3.17, "static_dielectric_constant": 19.135, "refractive_index": 2.071, "tauc_gap_ev": 4.224, "bulk_modulus_gpa": 112.576, "shear_modulus_gpa": 54.194, "electronic_dielectric_constant": 4.122, "hse06_gap_between_levels_at_gamma_ev": 4.113, "failures": [], "structure_from_the_learned_potential": {"cubic_cell_side_angstrom": 10.415, "positions_angstrom": {"Al": [[1.419, 5.898, 7.041], [3.607, 1.533, 4.49], [6.696, 7.288, 7.288], [7.454, 3.9, 2.901], [3.408, 6.984, 4.97], [0.366, 8.243, 6.04], [9.04, 1.42, 9.117], [5.745, 8.318, 3.994], [2.861, 9.035, 3.04], [4.487, 2.964, 2.408], [7.362, 1.123, 1.352], [1.742, 3.567, 4.699], [2.308, 8.82, 10.289], [0.814, 6.01, 10.41], [0.335, 3.606, 2.285], [4.053, 3.276, 10.094], [0.48, 9.774, 8.407], [9.484, 6.686, 8.46], [8.178, 9.946, 6.578]], "Bi": [[7.957, 4.138, 10.358], [8.864, 2.717, 5.665], [3.424, 9.836, 6.823]], "O": [[5.002, 6.881, 0.612], [2.301, 9.349, 8.579], [0.494, 8.668, 4.235], [0.562, 5.717, 8.578], [7.182, 8.086, 2.919], [4.018, 5.415, 5.539], [1.009, 9.93, 6.491], [10.253, 6.167, 5.961], [0.813, 2.08, 1.333], [4.004, 1.898, 0.889], [4.791, 4.766, 9.232], [9.23, 0.467, 5.233], [6.125, 0.138, 0.585], [7.3, 1.987, 8.843], [1.846, 4.331, 6.303], [8.828, 0.898, 0.408], [4.401, 8.384, 5.313], [5.628, 4.118, 3.393], [6.563, 6.805, 5.597], [9.03, 3.907, 1.976], [7.847, 4.857, 4.595], [0.503, 9.155, 10.222], [9.224, 6.865, 3.582], [2.201, 1.927, 5.596], [7.099, 5.496, 1.778], [8.868, 8.412, 5.685], [4.627, 9.209, 2.72], [9.623, 3.141, 9.297], [0.926, 4.417, 0.736], [1.089, 4.885, 3.492], [6.803, 2.795, 1.458], [6.756, 9.62, 4.921], [5.254, 7.419, 8.351], [0.392, 6.859, 1.606], [5.261, 0.062, 8.105], [5.736, 3.919, 6.47], [4.975, 1.375, 3.192], [9.293, 9.046, 1.706], [1.998, 7.33, 6.071], [9.278, 6.162, 10.191], [2.473, 3.429, 9.236], [2.386, 6.997, 10.256], [7.488, 8.037, 10.297], [3.04, 5.905, 7.927], [5.02, 6.62, 3.589], [7.486, 0.411, 2.914], [2.543, 7.343, 3.42], [4.525, 2.526, 8.447], [8.081, 6.223, 7.525], [4.139, 9.261, 10.315], [2.333, 9.725, 1.494], [4.246, 4.323, 1.25], [7.27, 1.22, 6.337], [9.24, 0.16, 7.92], [0.584, 1.054, 9.403], [3.111, 3.034, 3.598], [7.531, 2.512, 4.129], [2.729, 0.005, 4.105], [10.294, 8.12, 7.828], [4.878, 1.348, 5.709], [0.206, 2.703, 4.158], [10.372, 0.336, 2.891], [7.182, 8.916, 7.667]], "Ti": [[5.79, 5.07, 5.051], [6.425, 0.97, 4.464], [0.707, 6.728, 3.319], [4.408, 0.043, 1.293], [5.931, 1.665, 7.65], [0.084, 0.128, 1.053], [8.589, 6.447, 5.319], [4.069, 6.426, 9.42], [5.26, 5.777, 1.962], [0.956, 2.824, 10.016]], "Zr": [[0.832, 0.6, 4.71], [8.766, 9.35, 3.658], [6.071, 9.08, 9.489], [3.75, 4.132, 7.319], [8.462, 7.274, 1.425]]}}, "structure_relaxed_by_dft": {"cubic_cell_side_angstrom": 10.424, "positions_angstrom": {"Al": [[1.418, 5.899, 7.047], [3.611, 1.533, 4.49], [6.704, 7.298, 7.302], [7.454, 3.909, 2.891], [3.417, 6.981, 4.974], [0.365, 8.239, 6.043], [9.058, 1.421, 9.131], [5.746, 8.328, 3.986], [2.853, 9.04, 3.042], [4.486, 2.967, 2.409], [7.37, 1.128, 1.348], [1.745, 3.568, 4.704], [2.309, 8.83, 10.298], [0.817, 6.014, 10.421], [0.33, 3.609, 2.288], [4.057, 3.277, 10.099], [0.485, 9.781, 8.409], [9.497, 6.699, 8.473], [8.189, 9.959, 6.59]], "Bi": [[7.955, 4.156, 10.351], [8.875, 2.727, 5.671], [3.423, 9.836, 6.812]], "O": [[4.987, 6.877, 0.613], [2.301, 9.363, 8.59], [0.497, 8.66, 4.231], [0.564, 5.723, 8.589], [7.197, 8.095, 2.939], [4.027, 5.415, 5.551], [1.015, 9.929, 6.489], [10.264, 6.188, 5.973], [0.802, 2.079, 1.338], [4.009, 1.898, 0.886], [4.791, 4.772, 9.229], [9.236, 0.47, 5.243], [6.123, 0.144, 0.588], [7.315, 1.977, 8.851], [1.85, 4.335, 6.306], [8.836, 0.892, 0.412], [4.412, 8.386, 5.316], [5.63, 4.114, 3.393], [6.584, 6.81, 5.609], [9.034, 3.922, 1.979], [7.854, 4.868, 4.583], [0.5, 9.165, 10.226], [9.238, 6.857, 3.584], [2.202, 1.929, 5.597], [7.096, 5.506, 1.774], [8.881, 8.424, 5.689], [4.624, 9.21, 2.719], [9.627, 3.144, 9.326], [0.933, 4.418, 0.74], [1.092, 4.885, 3.493], [6.815, 2.8, 1.451], [6.758, 9.635, 4.922], [5.267, 7.43, 8.365], [0.398, 6.867, 1.61], [5.265, 0.067, 8.113], [5.754, 3.926, 6.468], [4.978, 1.374, 3.193], [9.302, 9.057, 1.701], [2.001, 7.326, 6.069], [9.286, 6.176, 10.205], [2.475, 3.431, 9.24], [2.381, 7.006, 10.265], [7.475, 8.051, 10.337], [3.038, 5.914, 7.933], [5.039, 6.621, 3.6], [7.502, 0.419, 2.913], [2.555, 7.345, 3.425], [4.539, 2.533, 8.45], [8.089, 6.236, 7.542], [4.141, 9.272, 10.334], [2.315, 9.732, 1.496], [4.254, 4.32, 1.243], [7.276, 1.216, 6.336], [9.258, 0.167, 7.923], [0.582, 1.058, 9.404], [3.112, 3.036, 3.599], [7.526, 2.524, 4.129], [2.733, 10.422, 4.115], [10.302, 8.13, 7.833], [4.882, 1.344, 5.709], [0.201, 2.705, 4.164], [10.385, 0.332, 2.907], [7.198, 8.925, 7.68]], "Ti": [[5.801, 5.075, 5.054], [6.44, 0.974, 4.469], [0.708, 6.733, 3.326], [4.41, 0.05, 1.297], [5.94, 1.661, 7.657], [0.082, 0.108, 1.066], [8.591, 6.456, 5.319], [4.062, 6.432, 9.419], [5.256, 5.782, 1.962], [0.958, 2.824, 10.032]], "Zr": [[0.833, 0.597, 4.72], [8.772, 9.367, 3.664], [6.08, 9.099, 9.497], [3.758, 4.135, 7.326], [8.471, 7.275, 1.441]]}}, "run_times": ["melt and quench on the learned potential PET-MAD-S 1.6, 6 runs (97 to 102 atoms): 3,763 to 6,935 s each on 4 vCPUs (AMD EPYC, Intel Xeon).", "r²SCAN+rVV10 relaxation in VASP, 6 runs (97 to 102 atoms): 275 to 1,295 s each on 16 vCPUs (AMD EPYC, Intel Xeon).", "r²SCAN response to a field in VASP, 4 runs (100 to 102 atoms): 735 to 1,554 s each on 16 vCPUs (AMD EPYC, Intel Xeon).", "r²SCAN+rVV10 force constants in VASP, 4 runs (100 to 102 atoms): 442 to 981 s each on 16 vCPUs (AMD EPYC, Intel Xeon).", "r²SCAN+rVV10 elastic constants in VASP, 6 runs (97 to 102 atoms): 820 to 1,213 s each on 16 vCPUs (AMD EPYC, Intel Xeon).", "HSE06 levels in VASP, 4 runs (100 to 102 atoms): 137 to 221 s each on 16 vCPUs (AMD EPYC, Intel Xeon).", "r²SCAN optical spectrum in VASP, 4 runs (100 to 102 atoms): 489 to 627 s each on 16 vCPUs (AMD EPYC, Intel Xeon).", "r²SCAN response to a field in VASP (again, by damped steps, as the Born charges had missed their sum rule) (102 atoms): 1,327 s on 16 vCPUs (Intel Xeon)."]}